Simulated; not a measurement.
{"formula": "BaCuAl", "space_group": "P2_13", "property": "plasma frequency and Fermi velocity", "method": {"name": "r²SCAN", "program": "The DFT code and BoltzTraP2 26.3.1", "known_error": "In our tests on 28 metals, its plasma frequencies missed the measured ones by 13% in the median and were mostly too high, most of all in the magnets Fe and FeSn, at 1.7 and 2.6 times the measured."}, "notes": ["BoltzTraP2 interpolated the bands from 48 irreducible k-points. The sums over the Fermi surface are at 300 K, without spin–orbit coupling. The plasma frequency is Drude's, unscreened. All electrons are taken to have one mean free path λ, which isn't calculated. Correlations that make electrons heavier are left out."], "values": {"plasma_frequency_eV": 1.61, "rms_fermi_velocity_1e5_m_per_s": 3.52, "resistivity_times_mean_free_path_1e-16_ohm_m2": 70.8}, "structure": {"cell": {"a": 6.838}, "sites": [["Ba", "4a", 0.1011, 0.1011, 0.1011], ["Cu", "4a", 0.8405, 0.8405, 0.8405], ["Al", "4a", 0.4014, 0.4014, 0.4014]], "relaxed_in": "r²SCAN", "starting_structure": "a calculated one from the Alexandria database"}, "ground_state": {"method": "r²SCAN", "program": "dft", "energy_above_hull_meV_per_atom": 36, "magnetic_order": "none"}, "notes_on_the_results": {"notes": ["On their own k-mesh, these sums have 0.21 states per eV and atom at the Fermi level."]}, "run_times": {"this_property": ["r²SCAN single point with band energies (12 atoms, 128 k-points, bands at 22 k-points): 18 s on 4 vCPUs (AMD EPYC).", "r²SCAN single point with band energies, 2 runs (12 atoms, 128 k-points): 12 s (bands at 48 k-points) and 43 s (bands at 320 k-points) on 16 vCPUs (AMD EPYC).", "BoltzTraP2, band interpolation and Boltzmann transport, 2 runs (12 atoms, 8 bands): 3 s (22 irreducible k-points) and 3 s (48 irreducible k-points) on 4 vCPUs (AMD EPYC).", "Together these used 16 vCPU-minutes."]}}